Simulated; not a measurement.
{"formula": "CoCu2Al7", "space_group": "P4/mnc", "property": "dilute substitutional solute", "of": {"solute": "Zn"}, "method": {"name": "r²SCAN supercell, relaxed in a fixed cell and corrected for its strain", "program": "dft", "known_error": "In pure non-magnetic metals, plain r²SCAN missed 22 measured heats of solution by 0.13 eV on average and up to 0.5, 32 changes of volume by 0.6 Å³ and up to 3.8, with transition metals' the worst, and 18 bindings with a vacancy by 0.07 eV and up to 0.2, and all three heats at saturation were 0.3 to 0.7 eV too high; no compound was checked."}, "notes": ["One atom of Zn took the place of one of Al or Cu or Co in a supercell of 80 atoms that repeats every 8.8 Å, and the atoms were relaxed in the fixed cell. Each of five unlike sites was calculated.", "An element's sites are numbered in the order in which the structure lists them.", "The remaining notes are on the crystal's structure and ground state.", "r²SCAN puts the magnetic metals Cr, Fe and Co too low in energy beside many of their compounds, so one that has been made can seem unstable, most of all where that element is among its competing phases."], "structure": {"cell": {"a": 6.254, "c": 14.605}, "sites": [["Co", "4e", 0, 0, 0.2018], ["Cu", "8h", 0.2282, 0.409, 0], ["Al", "4e", 0, 0, 0.3683], ["Al", "8g", 0.3442, 0.8442, 0.25], ["Al", "16i", 0.0867, 0.7042, 0.0999]], "relaxed_in": "r²SCAN", "starting_structure": "a calculated one from the Materials Project"}, "values": {"replaces": "Al", "site": ["Al", "16i", 0.0867, 0.7042, 0.0999], "heat_of_solution_from_its_element_eV": 0.1, "chemical_potential_of_the_replaced_atom_for_that_heat_from_its_element_eV": -0.07, "heat_of_solution_at_saturation_eV": 0.1, "change_of_volume_Å3_per_solute_atom": -1.1}, "ground_state": {"method": "r²SCAN", "program": "dft", "energy_above_hull_meV_per_atom": 10, "magnetic_order": "none"}, "notes_on_the_results": {"notes": ["Its heat of solution on Al3 is 0.10 eV, counted from hcp Zn (space group P6_3/mmc). That is for the growth of the host that favours the solute most, with a chemical potential, counted from the element at 0 K, of −0.07 eV for Al, in equilibrium with solid CoAl₃ (structure by analogy) and solid Co₂Al₅ from the Materials Project. The heat would be 0.15 eV on Al1, 0.28 eV on Cu, 0.32 eV on Al2 and 1.50 eV on Co, in the growth that favours each. So those differences needn't be site preferences. The Zn prefers the site of Al3 to that of Cu by 0.20 eV where the host is grown poorest in Al, and the site of Al3 to that of Cu by 0.16 eV where it is poorest in Cu or Co. None of the compounds of Zn that were calculated would form first in that growth, so the heat at saturation is the same. The higher the heat at saturation, the less dissolves.", "With the Zn on Al3, relaxing moves the nearest atoms: 1 Co by 0.04 Å outwards; 3 Cu by 0.01 Å outwards on average; 7 Al by 0.03 Å inwards on average. The Zn ends 0.02 Å off the site, and as nearest neighbours has 1 Co at 2.49 Å, 3 Cu at 2.49 to 2.59 Å and 7 Al at 2.64 to 2.90 Å. By the cell's stress and the host's bulk modulus, each atom of Zn would shrink the crystal by 1.1 Å³, or 8% of a mean atom's volume. This state has no moments, and no run started with one on the solute.", "On Al1 the Zn would change the volume by −1.0 Å³, and has 1 Co at 2.49 Å, 4 Cu at 2.64 Å and 8 Al at 2.89 Å. On Cu it would change the volume by +3.6 Å³, and has 2 Cu at 2.52 Å and 8 Al at 2.56 to 2.67 Å. On Al2 it would change the volume by −0.2 Å³, and has 2 Co at 2.51 Å and 7 Al at 2.63 to 2.91 Å. On Co it would change the volume by +9.4 Å³, and has 9 Al at 2.47 to 2.61 Å.", "No site between the atoms was calculated. Each cell was relaxed again after the Zn had been pushed 0.3 Å off its place, so that no symmetry could hold it. That gained no more than 0.02 eV. A lower form may still have been missed. Zero-point motion and the entropy of vibrations are left out."]}, "run_times": {"this_property": ["Choice of a supercell: 3 s on 16 vCPUs (AMD EPYC).", "r²SCAN single point, 13 runs: from 25 s (40 atoms, 256 k-points) to 3.5 min (80 atoms, 128 k-points) on 16 vCPUs, summing to 20 min.", "r²SCAN relaxation in a fixed cell, 15 runs (80 atoms, 18 k-points): from 31 s to 90 s (both of those: 5 steps) on 16 vCPUs (AMD EPYC), summing to 14 min.", "Together these used 9.2 vCPU-hours.", "Its runs, timed or not, include those on the perfect crystal, but not any shared ones behind its elements' energies and its competing phases."]}}